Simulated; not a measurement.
{"formula": "KCdAsF6", "space_group": "P312", "property": "refractive index and optical absorption", "method": {"name": "r²SCAN by independent particles, moved to HSE06's gap, without excitons, local fields, phonons or spin–orbit coupling", "program": "dft", "known_error": "In our tests on 54 crystals with direct gaps over 1.2 eV, it missed the refractive index measured below the gap by 3% on average, while Abbe numbers were about a quarter too high, and absorption near the edge was often only half the measured."}, "notes": ["The onsets rest on HSE06's gap, which is too narrow in such halides, and leave out excitons, which lower a real edge and so take back part of that error. In our tests on five, that gap lay from 1.5 eV under the measured edge of absorption to 0.3 above it.", "Coordinates of k are in the reciprocal axes of the conventional cell.", "The remaining notes are on the crystal's structure and ground state.", "The gap of a halide in r²SCAN is typically 25 to 35% too narrow, by our tests."], "values": {"refractive_index_at_long_wavelengths": 1.55, "electronic_permittivity": 2.41, "refractive_index_at_589_nm": 1.58, "refractive_index_at_589_nm_by_polarisation": {"across c": 1.59, "along c": 1.54}, "birefringence_at_long_wavelengths": 0.045, "birefringence_at_589_nm": 0.049, "abbe_number": 35, "onset_of_direct_absorption_at_1_per_μm_eV": 5.67, "onset_above_band_gap_eV": 0.03, "onset_of_direct_absorption_at_10_per_μm_eV": 5.67, "direct_absorption_at_589_nm_per_μm": 0, "efficiency_of_an_ideal_solar_cell_0.5_μm_thick_by_direct_absorption_percent": 0.0}, "structure": {"cell": {"a": 5.802, "c": 5.429}, "sites": [["K", "1a", 0, 0, 0], ["Cd", "1d", "1/3", "2/3", 0.5], ["As", "1f", "2/3", "1/3", 0.5], ["F", "6l", 0.3828, 0.0226, 0.7063]], "relaxed_in": "r²SCAN", "starting_structure": "a calculated one from the Alexandria database"}, "ground_state": {"method": "r²SCAN", "program": "dft", "energy_above_hull_meV_per_atom": 152, "magnetic_order": "none"}, "notes_on_the_results": {"notes": ["Every transition is moved up by 1.03 eV, which makes the least direct gap 5.67 eV, as in HSE06. The band gap in HSE06 is 5.64 eV, and without phonons nothing is absorbed between the two.", "The transition across r²SCAN's least direct gap, at a point near k = (0.33, 0.31, 0.13), is allowed: its Kane energy 2|p|²/m is 1.26 eV, as a mean over polarisations (1.9 across c and 0.00 along c).", "Some polarisation reaches 1 per μm at 5.67 eV, and at 5.76 eV all of them do, a spread of 0.09 eV. By axis, it is first reached at 5.67 eV across c and 5.76 eV along c.", "Up to 13 eV, the mean ε₂, smoothed by 0.1 eV, has 9 peaks, of which the lowest in energy and the most prominent are 2.9 at 5.9 eV, 2.6 at 6.5 eV, 2.4 at 9.9 eV and 2.9 at 10.5 eV."]}, "run_times": {"this_property": ["HSE06 single point with band energies (9 atoms, 4×4×4 k-mesh, bands at 2 k-points): 16 s on 16 vCPUs (Intel Xeon).", "r²SCAN single point with independent-particle optics (9 atoms, 5×5×5 k-mesh, 76 bands, k·p interpolation between the k-points): 44 s on 4 vCPUs (Intel Xeon).", "r²SCAN single point with independent-particle optics (9 atoms, 5×5×5 k-mesh, 1 k-point for the optics, 20 empty bands): 17 s on 4 vCPUs (Intel Xeon).", "Together these used 8.3 vCPU-minutes."]}}